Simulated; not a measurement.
{"formula": "CaY2PtO6", "space_group": "P2_1/c", "property": "electric field gradients and quadrupole couplings", "method": {"name": "r²SCAN", "program": "dft", "known_error": "In our tests on 74 crystals, 83 quadrupole couplings of various elements lay typically 10% from the measured ones, and within 25% four times in five, though small ones can be far off."}, "notes": ["The gradients are for atoms at rest. Vzz is the tensor's principal value of largest size. A coupling is the size of eQVzz/h, for the isotope's tabulated quadrupole moment Q (Stone, IAEA, INDC(NDS)-0833, 2021). A site's number counts its element's sites in the structure's order.", "Spin–orbit coupling is left out, which can move the gradients at and beside Pt. In our tests it moved some heavy elements' by next to nothing, and Bi's in Bi₂Se₃ by over half.", "The remaining notes are on the crystal's structure and ground state.", "In our tests on compounds of Rh, Ir, Pd, Pt or Au with oxygen or a halogen, the gap in r²SCAN was typically 30 to 50% narrower than HSE06's, which may itself be too wide."], "values": {"sites": {"Ca": {"Vzz_1e21_V_per_m2": -2.3, "asymmetry": 0.79, "isotope": "43Ca", "quadrupole_coupling_size_MHz": 2.26, "highest_NQR_line_MHz": 0.453}, "Y": {"Vzz_1e21_V_per_m2": -10.9, "asymmetry": 0.68}, "Pt": {"Vzz_1e21_V_per_m2": null}, "O1": {"Vzz_1e21_V_per_m2": 10.9, "asymmetry": 0.17, "Vzz_axis": "towards a neighbouring Pt", "isotope": "17O", "quadrupole_coupling_size_MHz": 6.78, "highest_NQR_line_MHz": 2.02}, "O2": {"Vzz_1e21_V_per_m2": 10.1, "asymmetry": 0.37, "Vzz_axis": "towards a neighbouring Pt", "isotope": "17O", "quadrupole_coupling_size_MHz": 6.27, "highest_NQR_line_MHz": 1.83}, "O3": {"Vzz_1e21_V_per_m2": 10.9, "asymmetry": 0.38, "Vzz_axis": "towards a neighbouring Pt", "isotope": "17O", "quadrupole_coupling_size_MHz": 6.74, "highest_NQR_line_MHz": 1.97}}}, "structure": {"cell": {"a": 5.464, "b": 5.833, "c": 9.645, "beta": 124.56}, "sites": [["Ca", "2a", 0, 0, 0], ["Y", "4e", 0.2663, 0.0662, 0.7436], ["Pt", "2d", 0.5, 0, 0.5], ["O", "4e", 0.1279, 0.0734, 0.2694], ["O", "4e", 0.2555, 0.6775, 0.0589], ["O", "4e", 0.4121, 0.2095, 0.0812]], "relaxed_in": "r²SCAN", "starting_structure": "a guess, made by putting other elements into a known structure and scaling its cell"}, "ground_state": {"method": "r²SCAN", "program": "dft", "energy_above_hull_meV_per_atom": 67, "magnetic_order": "none"}, "notes_on_the_results": {"notes": ["In 10²¹ V/m², Vzz comes out as −6.26 (asymmetry 0.36) at Pt. That isn't given as a value, since it's what is left of large parts that cancel, on which our codes have disagreed.", "By Löwdin's projections, O1's p orbital along the axis of Vzz holds 1.50 electrons, and the two across it 1.75 each on average; O2's p orbital along the axis of Vzz holds 1.51 electrons, and the two across it 1.75 each on average; O3's p orbital along the axis of Vzz holds 1.50 electrons, and the two across it 1.75 each on average. These counts move charge from anions to cations, so they compare only between sites with like neighbours, and to about 0.03 electron. In our tests such counts followed large changes of a gradient, but not always those of about 10%."]}, "run_times": {"this_property": ["r²SCAN single point with electric field gradients (20 atoms, 150 k-points): 8 s on 16 vCPUs (AMD EPYC).", "r²SCAN single point (20 atoms, 150 k-points): 12 s on 16 vCPUs (AMD EPYC).", "Together these used 5.3 vCPU-minutes."]}}